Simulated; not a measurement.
{"formula": "Ag(C2H6N2S)(CN)", "space_group": "P-1", "property": "effective masses", "method": {"name": "r²SCAN+rVV10 without spin–orbit coupling or phonons, as the bare bands' conductivity masses, averaged over each edge's carriers at 300 K", "program": "The DFT code and BoltzTraP2 26.3.1", "known_error": "In our tests against HSE06 with spin–orbit coupling, r²SCAN's mean masses were 8% off for the electrons of 12 semiconductors and 13% off for the holes of nine, which were mostly too light."}, "notes": ["A carrier's mass is the harmonic mean over directions.", "The distance to the next band is the least at one k-point, among the states within 0.1 eV of the edge.", "Values are capped at 50 mₑ. A heavier mass is only rough, and the interpolation's noise can make it far too light.", "Coordinates of k are in the reciprocal axes of the conventional cell.", "The remaining notes are on the crystal's structure and ground state.", "r²SCAN+rVV10 puts Cu's and Ag's filled d levels too high, so such a compound's gap is typically 0.6 to 1.1 eV too narrow, and can close."], "values": {"electron_mass_mₑ": 2.2, "electron_masses_by_direction_mₑ": {"at 12° from b": 1.1, "at 20° from the normal to the ab plane": 3.2, "at 11° from the normal to the bc plane": 8.7}, "electron_density_of_states_mass_mₑ": 3.0, "effective_density_of_conduction_states_at_300_K_per_cm3": 1.3e+20, "conduction_bottom_at": "zone-boundary point k = (0, 0, 0.5)", "distance_to_the_next_conduction_band_eV": 0.26, "hole_mass_mₑ": 1.8, "hole_masses_by_direction_mₑ": {"along a": 0.63, "at 14° from c": 11, "at 11° from the normal to the ac plane": "over 50"}, "hole_density_of_states_mass_mₑ": 3.9, "effective_density_of_valence_states_at_300_K_per_cm3": 1.9e+20, "valence_top_at": "Γ", "distance_to_the_next_valence_band_eV": 0.18}, "structure": {"cell": {"a": 3.979, "b": 9.26, "c": 9.59, "alpha": 115.69, "beta": 98.68, "gamma": 94.2}, "sites": [["Ag", "2i", 0.2078, 0.1416, 0.0207], ["C", "2i", 0.1232, 0.1192, 0.2231], ["C", "2i", 0.3102, 0.5852, 0.3804], ["C", "2i", 0.4184, 0.7202, 0.217], ["N", "2i", 0.0903, 0.1186, 0.3416], ["N", "2i", 0.2546, 0.6018, 0.2357], ["N", "2i", 0.3623, 0.1614, 0.6632], ["H", "2i", 0.1526, 0.473, 0.3578], ["H", "2i", 0.0964, 0.5115, 0.1385], ["H", "2i", 0.2401, 0.6876, 0.4776], ["H", "2i", 0.2428, 0.0701, 0.6786], ["H", "2i", 0.2993, 0.1577, 0.5541], ["H", "2i", 0.5798, 0.577, 0.4156], ["S", "2i", 0.3329, 0.7119, 0.0309]], "relaxed_in": "r²SCAN+rVV10", "starting_structure": "a measured one from the Crystallography Open Database"}, "ground_state": {"method": "r²SCAN+rVV10", "program": "dft", "energy_above_hull_meV_per_atom": 170, "magnetic_order": "none"}, "notes_on_the_results": {"notes": ["Holes, whose edge lies at Γ: 0.63 mₑ along a, 11.3 at 14° from c and 57 at 11° from the normal to the ac plane, with a harmonic mean of 1.77. Their density-of-states mass, with all bands and valleys, is 3.86 mₑ. At the edge's own wavevector, the next band lies 0.27 eV lower. Among the states within 0.1 eV of the edge, that vertical distance falls to about 0.18 eV.", "The remaining notes are on the crystal's structure and ground state.", "Its volume ends 7% smaller than in the measured structure from which it began. The calculation leaves out thermal and zero-point expansion."]}, "run_times": {"this_property": ["r²SCAN+rVV10 single point with band energies, 5 runs (28 atoms, 40 k-points): from 15 s (bands at 98 k-points) to 19 s (bands at 304 k-points) on 16 vCPUs (AMD EPYC), summing to 86 s.", "BoltzTraP2, band interpolation and Boltzmann transport (28 atoms, 5 bands, 630 irreducible k-points): 8 s on 4 vCPUs (Intel Xeon).", "Together these used 23 vCPU-minutes."]}}